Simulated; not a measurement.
{"formula": "Cd2GeAs4", "space_group": "Pnma", "property": "lattice thermal conductivity", "of": {"temperature_K": 600}, "method": {"name": "the phonons' Boltzmann equation with three-phonon, four-phonon and isotope scattering, and wave-like tunnelling between branches, on forces from r²SCAN", "program": "The DFT code, phono3py 4.13 and FourPhonon 1.3, with our own scripts for the force constants", "known_error": "In our test of r²SCAN near 300 K on 44 crystals that are bonded in three dimensions, it lay typically 13% above single crystals' measured values and 50% above polycrystals', and one in ten was off by a factor of 2."}, "notes": ["The conductivity is a mean over directions, for the perfect lattice as it is at 0 K, whether or not that survives to this temperature.", "The force constants were fitted to the forces in 50 randomly displaced supercells, with Born charges found by perturbation theory with r²SCAN.", "The strongest bonds set the cubic forces' share, which says little of a loosely held atom.", "The carriers' medians are weighted by the heat that each mode carries, and that of the free path needn't be the product of the other two. These medians follow whichever modes still carry the heat, so more scattering can raise them.", "Branches are counted from the lowest at each wavevector.", "The phonons' mesh has 245 wavevectors, and a listed mode's share of the heat is that of all its equivalent wavevectors together. The modes nearest Γ also stand for the longer waves that the mesh misses, so their shares, and those of the lowest frequencies, depend on the mesh. The four-phonon rates are sampled at random, so the lifetime and share of a mode that is scattered mostly that way can be far off.", "Tunnelling between branches is in the conductivity, and is left out of the shares of the heat and of the medians.", "The grains' walls are taken to scatter every phonon. The values by axis within one grain have the bulk crystal's tunnelling.", "An element's sites are numbered in the order in which the structure lists them.", "Wavevectors q are in the reciprocal axes of the conventional cell."], "caution": "The crystal's structure or ground state is in some doubt; see the notes after the results.", "structure": {"cell": {"a": 7.292, "b": 7.466, "c": 12.738}, "sites": [["Cd", "8d", 0.0948, 0.021, 0.1298], ["Ge", "4c", 0.4184, 0.25, 0.9184], ["As", "4c", 0.0942, 0.25, 0.9622], ["As", "4c", 0.1103, 0.25, 0.4219], ["As", "8d", 0.0439, 0.5108, 0.6749]], "relaxed_in": "r²SCAN", "starting_structure": "a measured one from the Crystallography Open Database"}, "values": {"conductivity_W_per_m_K": 1.4, "conductivity_by_axis_W_per_m_K": {"a": 1.1, "b": 1.8, "c": 1.4}, "isotopically_pure_conductivity_W_per_m_K": 1.5, "conductivity_in_100_nm_grains_W_per_m_K": 0.95, "conductivity_by_axis_within_one_100_nm_grain_W_per_m_K": {"a": 0.7, "b": 1.2, "c": 0.93}, "frequency_below_which_heat_is_carried_in_100_nm_grains_cm-1": {"50%": 30, "90%": 83}, "percent_of_heat_by_the_lowest_three_branches_in_100_nm_grains": 65, "lattice_thermal_diffusivity_mm2_per_s": 0.88, "isochoric_heat_capacity_MJ_per_m3_K": 1.65, "heat_carriers": {"median_free_path_nm": 56, "median_speed_km_per_s": 1.7, "median_lifetime_ps": 27, "percent_of_heat_capacity_that_carries_half_the_heat": 0.35}, "frequency_below_which_heat_is_carried_cm-1": {"50%": 25, "90%": 67}, "percent_of_heat_by_frequency_cm-1": {"0 to 20": 33, "20 to 30": 32, "30 to 40": 15, "40 to 50": 5, "50 to 60": 3, "60 to 70": 2, "70 to 80": 3, "80 to 90": 2, "over 90": 5}, "percent_of_heat_by_branch": {"1": 30, "2": 29, "3": 19, "4": 3, "5": 1, "6": 0, "7 to 84": 18}, "modes_that_carry_the_most_heat": [{"branch": 3, "at": "q = (0, 0, 1/5)", "equivalent_wavevectors": 2, "frequency_cm-1": 21, "speed_km_per_s": 3.9, "lifetime_ps": 45, "percent_of_heat": 3.9}, {"branch": 3, "at": "q = (0, 1/7, 0)", "equivalent_wavevectors": 2, "frequency_cm-1": 25, "speed_km_per_s": 3.5, "lifetime_ps": 34, "percent_of_heat": 3.2}, {"branch": 2, "at": "q = (0, 0, 1/5)", "equivalent_wavevectors": 2, "frequency_cm-1": 11, "speed_km_per_s": 2.0, "lifetime_ps": 140, "percent_of_heat": 3.1}, {"branch": 1, "at": "q = (0, 1/7, 1/5)", "equivalent_wavevectors": 4, "frequency_cm-1": 15, "speed_km_per_s": 1.8, "lifetime_ps": 82, "percent_of_heat": 3.1}, {"branch": 1, "at": "q = (1/7, 1/7, 1/5)", "equivalent_wavevectors": 8, "frequency_cm-1": 19, "speed_km_per_s": 1.8, "lifetime_ps": 44, "percent_of_heat": 2.9}, {"branch": 1, "at": "q = (1/7, 1/7, 0)", "equivalent_wavevectors": 4, "frequency_cm-1": 18, "speed_km_per_s": 1.9, "lifetime_ps": 61, "percent_of_heat": 2.9}, {"branch": 1, "at": "q = (0, 1/7, 0)", "equivalent_wavevectors": 2, "frequency_cm-1": 10, "speed_km_per_s": 1.6, "lifetime_ps": 140, "percent_of_heat": 2.8}, {"branch": 2, "at": "q = (0, 1/7, 0)", "equivalent_wavevectors": 2, "frequency_cm-1": 13, "speed_km_per_s": 2.2, "lifetime_ps": 76, "percent_of_heat": 2.7}], "heat_capacity_weighted_anharmonic_linewidth_percent_of_frequency": 4.0, "cubic_forces_at_classical_thermal_displacements_percent_of_harmonic": 26, "four_phonon_percent_of_heat_carrying_phonons_scattering": 21, "tunnelling_percent_of_conductivity": 12}, "ground_state": {"method": "r²SCAN", "program": "dft", "energy_above_hull_meV_per_atom": 2, "magnetic_order": "none"}, "notes_on_the_results": {"notes": ["The conductivity would be 26% higher without four-phonon scattering, and unchanged in the relaxation-time approximation.", "Our own correction for the longest sound waves, which phono3py's mesh samples poorly, gives 17% of the conductivity.", "Tunnelling isn't calculated again for the mean values without four-phonon scattering, with one isotope of each element and in grains, but is held at 0.17 W/(m K).", "By the fitted force constants, the lowest optical mode at Γ is 32 cm⁻¹, moving the atoms mostly along b, with 53% of its kinetic energy on As (28% on As3 and 15% on As2), 34% on Cd and 13% on Ge; and the lowest mode of the waves that double the cell, at q = (0, 0, 1/2), is 23 cm⁻¹, moving the atoms mostly along b, with 51% of its kinetic energy on As (26% on As3 and 14% on As2), 36% on Cd and 13% on Ge. Under 40 cm⁻¹ the fit can be off by tens of cm⁻¹, and can hide a weak instability.", "A separate calculation of its harmonic spectrum, by frozen waves, found no imaginary mode at its own wavevectors.", "The remaining notes are on the crystal's structure and ground state.", "In r²SCAN, a gap as narrow as this crystal's is often half the real one, or less."]}, "run_times": {"this_property": ["Drawing of randomly displaced supercells: 3 s on 4 vCPUs (AMD EPYC).", "r²SCAN single point, 54 runs: from 70 s (84 atoms, 16 k-points) to 4.6 min (140 atoms, 8 k-points) on 16 vCPUs, summing to 2.0 h.", "r²SCAN DFPT permittivity and Born charges with their ground state (28 atoms, 75 k-points, 196-point k-mesh for the density and further k-points of its own for the field's response): 18 min on 16 vCPUs (AMD EPYC).", "phono3py and FourPhonon, phonon Boltzmann transport with three-phonon scattering and randomly sampled four-phonon processes, after a fit of force constants to given forces (28 atoms, 245 three-phonon q-points): 7.2 min on 16 vCPUs (AMD EPYC).", "Together these used 39 vCPU-hours."]}}